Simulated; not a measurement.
{"subject": "A step of wet etching: the Ti–O bond of TiF₃–OSi(OH)₃, attacked in water by HF with H₃O⁺, with 3 further water molecules", "context": "The cluster is a free molecule that stands for one site of a silicate of Ti, with no lattice to hold it. A metal starts with at most four neighbours here, fewer than it has in many solids, and so may react far more easily than its film. Its levels include its uptake of water, which is taken to be fast, so they aren't like for like with a nonmetal's. It can take up only the case's own few waters, which it shares with any second metal, so it may still have too few. The etchant is met in acidified HF. Clusters and etchants are crossed systematically, so this needn't be a workable etch, and one step's rate isn't a film's etch rate.", "cluster_smiles": "O[Si](O)(O)[O:2][Ti:1]([F])([F])[F]", "etchant_smiles": "[FH:3].[OH3+]", "numbered_atoms": "1 is the centre, 2 leaves it, and 3 or an atom like it attacks. Protons on N, O, S and halogens are free to move, so the names are of the starting forms.", "total_charge": 1, "method": {"search": "A learned potential (OrbMol-v2), with a correction for the solvent that we fitted to DFT, searched at random for the complexes, intermediates and saddles, with protons passing directly or by way of the other molecules. It kept only paths on which the named etchant breaks the named bond, though a water may bind the centre too, and which leave the cluster's other bonds whole. So an attack by another of the molecules, on another bond or on a capping group may be faster. It also left out structures with a further bridge to a metal, which can be much lower. Most of that search ran on a quicker network that we taught to copy the potential, which then refined the lowest. A second search tried more of the waters on each metal, and other ways of sharing them and their protons, at the minima and saddles of the likelier paths, and a third did so again at those that then seemed to decide the barrier. DFT converged those that seemed clearly lower, and ωB97M-V chose among them. B3LYP-D4 binds each of a metal's ligands about 10 kJ/mol more weakly than ωB97M-V. That, and its liking for H₃O⁺, were then allowed for in choosing those forms, the paths and the side wells. All structures are closed shells, so no path by way of radicals, or of the solid's own electrons and holes, was searched.", "structures_and_vibrations": "B3LYP-D4 in PySCF, in a C-PCM continuum of water with SMD's radii (but at least 2 Å for metals), then converged the lowest candidates, followed each saddle downhill to both its ends by relaxations in short steps, and gave the vibrations, by differences of its forces. Its basis is def2-SVP on H to F, and def2-TZVP on heavier atoms without the main groups' f functions, with diffuse functions on N, chalcogens and halogens. Every structure, vibration and energy here is from DFT or beyond. ", "energies": "Final energies are single points by PySCF, in the def2-TZVPD basis with density fitting, in SMD's continuum of water at 25 °C, with SMD18's radii for Br and I and at least 2 Å for each metal. Elements past Kr have def2's scalar-relativistic core potentials, and there is no other relativity, no spin–orbit coupling and no counterpoise correction. The second continuum is C-PCM, with 1.2 times the van der Waals radii (1.32 Å for H, and at least 2.4 Å for metals) and no surface tensions. The values in a vacuum are on the same structures. There most ions with two or more negative charges don't bind their last electrons, which only the basis holds in. CCSD(T) is a composite estimate of its basis limit in a vacuum, with ωB97M-V's solvation energy added: Hartree–Fock in quadruple zeta, MP2's correlation extrapolated from triple and quadruple zeta (both by PySCF), and Psi4's DLPNO-CCSD(T) less its local MP2 in triple zeta, with its normal cut-offs, but for a tight one on pairs and looser ones on triples. The bases are jun-cc-pV(n+d)Z for H, B to F and Al to Cl, cc-pwCVnZ for the d block, and aug-cc-pwCVnZ less its highest diffuse shell for the heavier p block, with core potentials from Cu on. The d block's outer cores and the heavier p block's d shells are correlated, and other cores are frozen. On 14 small reactions of ours, the local approximation was 0.014 eV (0.6% of their mean size) from canonical CCSD(T) on average, and at most 0.04 eV (3%), and bound every complex a little too weakly.", "charges_and_bond_orders": "Charges, Wiberg's bond orders (both in intrinsic atomic orbitals) and frontier levels are ωB97M-V's in SMD. Atoms are numbered by their lines in that point's own structure, and angles are in degrees.", "free_energies": "A free energy adds to each method's energy the zero-point and thermal terms of a rigid rotor and harmonic oscillator, with Grimme's free-rotor entropy for soft modes, at 1 mol/L. Each state is the lowest arrangement that was found for it, with no symmetry number or entropy of conformers, so values are for one bond. Changes of conformer and of hydrogen bonds, the moves of protons away from an intermediate's centre or within the reactants' and products' complexes, and a metal's uptake of water are all taken to be fast.", "barriers_and_rates": "The barrier is the largest rise in free energy along the path, from the separate reactants, their complex, or any intermediate that is reached before that rise's top. B3LYP-D4, with estimated thermal terms, judges which minima off the path are so reached. But where such a minimum seemed deep enough to raise the barrier, and its way in lay within about 30 kJ/mol of that top, ωB97M-V at 25 °C settles it for all methods. Every method's barrier is along the path that is lowest by ωB97M-V, which needn't be its own lowest. Rates are Eyring's, with no tunnelling or recrossing. The continuum is that of pure water at 25 °C at every temperature, which is a rough stand-in for a hot or concentrated bath, and its own entropy is counted in the energy. Bringing molecules together costs a gas's entropy here, so a barrier from the separate reactants probably grows too fast with temperature, by roughly 15 kJ/mol in 100 K, and these rates give no reliable activation energy."}, "known_errors": "These calculations missed their check against measurements, in every method. On 31 measured rates of molecules in water, ωB97M-V's barriers are 13 kJ/mol (17%) off on average, which is over a hundredfold in rate. It orders 49 of 53 clearly different pairs of molecules' rates rightly, but its differences are about as far off as the measured ones are large. Against 19 etch rates of Si, Ge and their compounds, each taken as one site's barrier, it's 27 kJ/mol (30%) off, and orders only 16 of 21 clear pairs rightly, so it doesn't predict selectivities. Its 22 activation energies are 30 kJ/mol (51%) too low on average. No molecule tested an oxidation, fluoride's attack on Si, or any bond of Si or Ge but Si–O, and nothing tested HfO₂, ZrO₂, a low-k film or any III–V compound but AlN. For metals, ωB97M-V's barriers are 15 kJ/mol (29%) too low on average for eight exchanges on dissolved Al and Ga. Against nine etch rates of metals' oxides they are 44 (54%) too low, and order only 8 of 14 clear pairs rightly. In our own tests, three new searches in place of the one, with an earlier and less thorough way of following them up, moved 102 barriers by 4 kJ/mol (6%) on average, 13 of them by over 10, and by at most 26. Converging and vibrating the structures again in a triple-zeta basis on every atom moved 21 smaller cases' barriers by 1.2 kJ/mol (1.4%) on average, and by at most 4. The forces leave out the grid's response. Adding it, on a finer grid, moved 34 structures' free energies by 0.3 kJ/mol on average (0.4% of a typical barrier), and by at most 3.", "separate_reactants": {"about": "The zero of every level is the cluster alone at 1 mol/L, and the etchant together with its waters at 1 mol/L, each in the continuum. That leaves out the coming together of HF and H₃O⁺ from a dilute bath, whose free energy is +21 kJ/mol by ωB97M-V at 1 mol/L, from three waters round each. Its metal has taken up no more water there, so the other levels include any that it then binds.", "cluster": {"centre": "Ti6", "centre's_charge": 1.73, "centre's_neighbours": [{"atoms": "Ti6–O5", "group": "O(Si), which leaves", "length_ang": 1.76, "bond_order": 1.07, "charge": -0.83, "hydrogen_bonds_accepted": 0}, {"atoms": "Ti6–F7", "group": "F", "length_ang": 1.775, "bond_order": 0.85, "charge": -0.47, "hydrogen_bonds_accepted": 0, "angle_from_the_leaving_atom": 109}, {"atoms": "Ti6–F8", "group": "F", "length_ang": 1.775, "bond_order": 0.85, "charge": -0.47, "hydrogen_bonds_accepted": 0, "angle_from_the_leaving_atom": 109}, {"atoms": "Ti6–F9", "group": "F", "length_ang": 1.776, "bond_order": 0.85, "charge": -0.47, "hydrogen_bonds_accepted": 0, "angle_from_the_leaving_atom": 109}], "highest_filled_eV": -11.649, "lowest_empty_eV": -0.108}, "etchant_with_its_waters": {"molecules": "HF + H₃O⁺ + 3 H₂O", "highest_filled_eV": -12.274, "imaginary_modes_counted_as_real_per_cm": ["30i"]}}, "mechanism": "binding first: the metal takes a new group, beside its waters or in place of one, and the bond breaks afterwards", "lowest_path_found": [{"point": "the reactants' complex", "molecules": "SiTiH₇O₆F₃ + HF + H₃O⁺ + H₂O", "free_energy_at_25_C_kJ_per_mol": {"ωB97M-V": -16.3, "PBE0-D3(BJ)": -1.9, "r²SCAN-D4": -10.7, "LC-ωPBE-D3(BJ)": -1.7, "ωB97M-V in C-PCM": -24.1}, "energy_without_thermal_terms_by_ωB97M-V_kJ_per_mol": -95.8, "centre": "Ti6", "centre's_charge": 1.62, "centre's_neighbours": [{"atoms": "Ti6–O5", "group": "O(Si), which leaves", "length_ang": 1.812, "bond_order": 0.95, "charge": -0.85, "hydrogen_bonds_accepted": 0}, {"atoms": "Ti6–F7", "group": "F", "length_ang": 1.879, "bond_order": 0.6, "charge": -0.54, "hydrogen_bonds_accepted": 1, "angle_from_the_leaving_atom": 97}, {"atoms": "Ti6–F8", "group": "F", "length_ang": 1.818, "bond_order": 0.77, "charge": -0.51, "hydrogen_bonds_accepted": 0, "angle_from_the_leaving_atom": 100}, {"atoms": "Ti6–F9", "group": "F", "length_ang": 1.805, "bond_order": 0.81, "charge": -0.49, "hydrogen_bonds_accepted": 0, "angle_from_the_leaving_atom": 98}, {"atoms": "Ti6–O11", "group": "OH₂", "length_ang": 2.208, "bond_order": 0.27, "charge": -0.71, "hydrogen_bonds_accepted": 0, "angle_from_the_leaving_atom": 174}, {"atoms": "Ti6–O13", "group": "OH₂", "length_ang": 2.15, "bond_order": 0.32, "charge": -0.71, "hydrogen_bonds_accepted": 0, "angle_from_the_leaving_atom": 92}]}, {"point": "saddle 1", "what": "Between the two ends of its descents, Ti6–F10 forms and H18 moves from F10 to O12.", "unstable_mode_per_cm": "93i", "that_mode_mostly_changes": ["Ti6–F10", "O12–H18", "F10–H18"], "free_energy_at_25_C_kJ_per_mol": {"ωB97M-V": 8.8, "PBE0-D3(BJ)": 16.4, "r²SCAN-D4": 6.1, "LC-ωPBE-D3(BJ)": 16.6, "ωB97M-V in C-PCM": 7.4}, "energy_without_thermal_terms_by_ωB97M-V_kJ_per_mol": -67.3, "centre": "Ti6", "centre's_charge": 1.66, "centre's_neighbours": [{"atoms": "Ti6–O5", "group": "O(Si), which leaves", "length_ang": 1.816, "bond_order": 0.89, "charge": -0.89, "hydrogen_bonds_accepted": 0}, {"atoms": "Ti6–F7", "group": "F", "length_ang": 1.784, "bond_order": 0.86, "charge": -0.47, "hydrogen_bonds_accepted": 0, "angle_from_the_leaving_atom": 107}, {"atoms": "Ti6–F8", "group": "F", "length_ang": 1.808, "bond_order": 0.77, "charge": -0.51, "hydrogen_bonds_accepted": 0, "angle_from_the_leaving_atom": 137}, {"atoms": "Ti6–F9", "group": "F", "length_ang": 1.805, "bond_order": 0.81, "charge": -0.49, "hydrogen_bonds_accepted": 0, "angle_from_the_leaving_atom": 98}, {"atoms": "Ti6–F10", "group": "F", "length_ang": 2.836, "bond_order": 0.06, "charge": -0.56, "hydrogen_bonds_accepted": 2, "angle_from_the_leaving_atom": 75}, {"atoms": "Ti6–O13", "group": "OH₂", "length_ang": 2.154, "bond_order": 0.31, "charge": -0.71, "hydrogen_bonds_accepted": 0, "angle_from_the_leaving_atom": 87}], "other_changing_bonds": [{"atoms": "F10–H18", "length_ang": 1.132, "bond_order": 0.41}, {"atoms": "O12–H18", "length_ang": 1.22, "bond_order": 0.41}]}, {"point": "intermediate 1", "what": "an intermediate with the bond whole, and a new group other than water on the metal", "molecules": "SiTiH₅O₅F₄⁻ + 2 H₃O⁺ + H₂O", "free_energy_at_25_C_kJ_per_mol": {"ωB97M-V": -32.5, "PBE0-D3(BJ)": -19.0, "r²SCAN-D4": -31.4, "LC-ωPBE-D3(BJ)": -18.2, "ωB97M-V in C-PCM": -32.2}, "energy_without_thermal_terms_by_ωB97M-V_kJ_per_mol": -115.6, "centre": "Ti6", "centre's_charge": 1.63, "centre's_neighbours": [{"atoms": "Ti6–O5", "group": "O(Si), which leaves", "length_ang": 1.821, "bond_order": 0.92, "charge": -0.86, "hydrogen_bonds_accepted": 0}, {"atoms": "Ti6–F7", "group": "F", "length_ang": 1.829, "bond_order": 0.75, "charge": -0.53, "hydrogen_bonds_accepted": 0, "angle_from_the_leaving_atom": 97}, {"atoms": "Ti6–F8", "group": "F", "length_ang": 1.917, "bond_order": 0.53, "charge": -0.56, "hydrogen_bonds_accepted": 1, "angle_from_the_leaving_atom": 97}, {"atoms": "Ti6–F9", "group": "F", "length_ang": 1.826, "bond_order": 0.76, "charge": -0.52, "hydrogen_bonds_accepted": 0, "angle_from_the_leaving_atom": 100}, {"atoms": "Ti6–F10", "group": "F", "length_ang": 1.931, "bond_order": 0.51, "charge": -0.56, "hydrogen_bonds_accepted": 1, "angle_from_the_leaving_atom": 94}, {"atoms": "Ti6–O12", "group": "OH₂", "length_ang": 2.233, "bond_order": 0.26, "charge": -0.71, "hydrogen_bonds_accepted": 0, "angle_from_the_leaving_atom": 176}]}, {"point": "saddle 2", "what": "Between the two ends of its descents, H18 moves from O13 to O5.", "unstable_mode_per_cm": "500i", "that_mode_mostly_changes": ["O5–H18", "O13–H18"], "free_energy_at_25_C_kJ_per_mol": {"ωB97M-V": -25.2, "PBE0-D3(BJ)": -12.9, "r²SCAN-D4": -30.0, "LC-ωPBE-D3(BJ)": -15.4, "ωB97M-V in C-PCM": -26.1}, "energy_without_thermal_terms_by_ωB97M-V_kJ_per_mol": -98.6, "centre": "Ti6", "centre's_charge": 1.67, "centre's_neighbours": [{"atoms": "Ti6–O5", "group": "O(Si), which leaves", "length_ang": 2.065, "bond_order": 0.42, "charge": -0.93, "hydrogen_bonds_accepted": 1}, {"atoms": "Ti6–F7", "group": "F", "length_ang": 1.811, "bond_order": 0.8, "charge": -0.49, "hydrogen_bonds_accepted": 0, "angle_from_the_leaving_atom": 170}, {"atoms": "Ti6–F8", "group": "F", "length_ang": 1.829, "bond_order": 0.73, "charge": -0.52, "hydrogen_bonds_accepted": 0, "angle_from_the_leaving_atom": 85}, {"atoms": "Ti6–F9", "group": "F", "length_ang": 1.785, "bond_order": 0.86, "charge": -0.46, "hydrogen_bonds_accepted": 0, "angle_from_the_leaving_atom": 93}, {"atoms": "Ti6–F10", "group": "F", "length_ang": 1.842, "bond_order": 0.69, "charge": -0.53, "hydrogen_bonds_accepted": 1, "angle_from_the_leaving_atom": 84}, {"atoms": "Ti6–O12", "group": "OH₂", "length_ang": 2.383, "bond_order": 0.19, "charge": -0.68, "hydrogen_bonds_accepted": 1, "angle_from_the_leaving_atom": 86}], "other_changing_bonds": [{"atoms": "O5–H18", "length_ang": 1.232, "bond_order": 0.39}, {"atoms": "O13–H18", "length_ang": 1.187, "bond_order": 0.44}]}, {"point": "intermediate 2", "what": "an intermediate with the bond whole, and a new group other than water on the metal", "molecules": "SiTiH₆O₅F₄ + H₃O⁺ + 2 H₂O", "free_energy_at_25_C_kJ_per_mol": {"ωB97M-V": -36.7, "PBE0-D3(BJ)": -19.0, "r²SCAN-D4": -33.5, "LC-ωPBE-D3(BJ)": -24.3, "ωB97M-V in C-PCM": -40.2}, "energy_without_thermal_terms_by_ωB97M-V_kJ_per_mol": -115.2, "centre": "Ti6", "centre's_charge": 1.66, "centre's_neighbours": [{"atoms": "Ti6–O5", "group": "OH(Si), which leaves", "length_ang": 2.3, "bond_order": 0.23, "charge": -0.87, "hydrogen_bonds_accepted": 0}, {"atoms": "Ti6–F7", "group": "F", "length_ang": 1.796, "bond_order": 0.83, "charge": -0.48, "hydrogen_bonds_accepted": 0, "angle_from_the_leaving_atom": 85}, {"atoms": "Ti6–F8", "group": "F", "length_ang": 1.786, "bond_order": 0.86, "charge": -0.46, "hydrogen_bonds_accepted": 0, "angle_from_the_leaving_atom": 178}, {"atoms": "Ti6–F9", "group": "F", "length_ang": 1.849, "bond_order": 0.67, "charge": -0.53, "hydrogen_bonds_accepted": 1, "angle_from_the_leaving_atom": 83}, {"atoms": "Ti6–F10", "group": "F", "length_ang": 1.818, "bond_order": 0.75, "charge": -0.51, "hydrogen_bonds_accepted": 0, "angle_from_the_leaving_atom": 82}, {"atoms": "Ti6–O13", "group": "OH₂", "length_ang": 2.102, "bond_order": 0.36, "charge": -0.7, "hydrogen_bonds_accepted": 0, "angle_from_the_leaving_atom": 84}], "imaginary_modes_counted_as_real_per_cm": ["36i"]}, {"point": "saddle 3", "what": "Between the two ends of its descents, Ti6–O5 breaks.", "unstable_mode_per_cm": "43i", "that_mode_mostly_changes": ["O5–Ti6"], "free_energy_at_25_C_kJ_per_mol": {"ωB97M-V": -0.8, "PBE0-D3(BJ)": 8.9, "r²SCAN-D4": -2.1, "LC-ωPBE-D3(BJ)": 8.3, "ωB97M-V in C-PCM": -1.7}, "energy_without_thermal_terms_by_ωB97M-V_kJ_per_mol": -83.3, "centre": "Ti6", "centre's_charge": 1.71, "centre's_neighbours": [{"atoms": "Ti6–O5", "group": "OH(Si), which leaves", "length_ang": 3.23, "bond_order": 0.03, "charge": -0.91, "hydrogen_bonds_accepted": 0}, {"atoms": "Ti6–F7", "group": "F", "length_ang": 1.792, "bond_order": 0.83, "charge": -0.48, "hydrogen_bonds_accepted": 0, "angle_from_the_leaving_atom": 73}, {"atoms": "Ti6–F8", "group": "F", "length_ang": 1.769, "bond_order": 0.9, "charge": -0.45, "hydrogen_bonds_accepted": 0, "angle_from_the_leaving_atom": 175}, {"atoms": "Ti6–F9", "group": "F", "length_ang": 1.813, "bond_order": 0.77, "charge": -0.51, "hydrogen_bonds_accepted": 0, "angle_from_the_leaving_atom": 74}, {"atoms": "Ti6–F10", "group": "F", "length_ang": 1.848, "bond_order": 0.67, "charge": -0.53, "hydrogen_bonds_accepted": 1, "angle_from_the_leaving_atom": 86}, {"atoms": "Ti6–O13", "group": "OH₂", "length_ang": 2.025, "bond_order": 0.46, "charge": -0.69, "hydrogen_bonds_accepted": 0, "angle_from_the_leaving_atom": 71}]}, {"point": "the products' complex", "molecules": "TiH₄O₂F₄ + SiH₄O₄ + H₃O⁺ + H₂O", "free_energy_at_25_C_kJ_per_mol": {"ωB97M-V": -38.8, "PBE0-D3(BJ)": -21.8, "r²SCAN-D4": -34.5, "LC-ωPBE-D3(BJ)": -25.9, "ωB97M-V in C-PCM": -42.7}, "energy_without_thermal_terms_by_ωB97M-V_kJ_per_mol": -120.8, "centre": "Ti6", "centre's_charge": 1.67, "centre's_neighbours": [{"atoms": "Ti6–O5", "group": "OH(Si), which leaves", "length_ang": 4.184, "bond_order": 0, "charge": -0.87, "hydrogen_bonds_accepted": 1}, {"atoms": "Ti6–F7", "group": "F", "length_ang": 1.803, "bond_order": 0.82, "charge": -0.48, "hydrogen_bonds_accepted": 0}, {"atoms": "Ti6–F8", "group": "F", "length_ang": 1.798, "bond_order": 0.83, "charge": -0.48, "hydrogen_bonds_accepted": 0}, {"atoms": "Ti6–F9", "group": "F", "length_ang": 1.816, "bond_order": 0.78, "charge": -0.51, "hydrogen_bonds_accepted": 0}, {"atoms": "Ti6–F10", "group": "F", "length_ang": 1.891, "bond_order": 0.58, "charge": -0.54, "hydrogen_bonds_accepted": 1}, {"atoms": "Ti6–O11", "group": "OH₂", "length_ang": 2.11, "bond_order": 0.36, "charge": -0.7, "hydrogen_bonds_accepted": 0}, {"atoms": "Ti6–O13", "group": "OH₂", "length_ang": 2.127, "bond_order": 0.34, "charge": -0.72, "hydrogen_bonds_accepted": 0}]}], "barrier": {"at_25_C_kJ_per_mol": {"ωB97M-V": 35.9, "PBE0-D3(BJ)": 28.0, "r²SCAN-D4": 31.3, "LC-ωPBE-D3(BJ)": 32.6, "ωB97M-V in C-PCM": 38.5}, "range_over_the_methods_kJ_per_mol": 10.5, "that_range_as_percent_of_ωB97M-V's_barrier": 29, "by_ωB97M-V_it_runs": "from intermediate 2 to saddle 3", "its_parts_by_ωB97M-V_kJ_per_mol": {"energy_in_a_vacuum": 29.7, "the_continuum": 2.2, "zero_point_energy": 0.6, "thermal_enthalpy": -3.3, "minus_T_times_entropy": 6.7}, "the_same_rise_by_the_structures'_B3LYP-D4_kJ_per_mol": 26.7}, "rates": [{"celsius": 25, "barrier_by_ωB97M-V_kJ_per_mol": 35.9, "log10_of_the_rate_per_second_with_1_mol_per_L_of_etchant_with_its_parts_together": {"ωB97M-V": 6.5, "PBE0-D3(BJ)": 7.9, "r²SCAN-D4": 7.3, "LC-ωPBE-D3(BJ)": 7.1, "ωB97M-V in C-PCM": 6.0}}, {"celsius": 80, "barrier_by_ωB97M-V_kJ_per_mol": 37.1, "log10_of_the_rate_per_second_with_1_mol_per_L_of_etchant_with_its_parts_together": {"ωB97M-V": 7.4, "PBE0-D3(BJ)": 8.6, "r²SCAN-D4": 8.1, "LC-ωPBE-D3(BJ)": 7.9, "ωB97M-V in C-PCM": 7.0}}], "other_minima": [{"point": "intermediate 3", "what": "an intermediate with the bond whole, and a new group other than water on the metal", "molecules": "SiTiH₆O₅F₄ + H₃O⁺ + 2 H₂O", "free_energy_at_25_C_kJ_per_mol": {"ωB97M-V": -0.8, "PBE0-D3(BJ)": 12.6, "r²SCAN-D4": 0.2, "LC-ωPBE-D3(BJ)": 13.3, "ωB97M-V in C-PCM": -2.5}, "energy_without_thermal_terms_by_ωB97M-V_kJ_per_mol": -78.4, "centre": "Ti6", "centre's_charge": 1.63, "centre's_neighbours": [{"atoms": "Ti6–O5", "group": "O(Si), which leaves", "length_ang": 1.845, "bond_order": 0.84, "charge": -0.9, "hydrogen_bonds_accepted": 0}, {"atoms": "Ti6–F7", "group": "F", "length_ang": 1.808, "bond_order": 0.8, "charge": -0.5, "hydrogen_bonds_accepted": 0, "angle_from_the_leaving_atom": 97}, {"atoms": "Ti6–F8", "group": "F", "length_ang": 1.842, "bond_order": 0.7, "charge": -0.54, "hydrogen_bonds_accepted": 0, "angle_from_the_leaving_atom": 160}, {"atoms": "Ti6–F9", "group": "F", "length_ang": 1.793, "bond_order": 0.84, "charge": -0.48, "hydrogen_bonds_accepted": 0, "angle_from_the_leaving_atom": 98}, {"atoms": "Ti6–F10", "group": "FH", "length_ang": 2.244, "bond_order": 0.2, "charge": -0.5, "hydrogen_bonds_accepted": 0, "angle_from_the_leaving_atom": 84}, {"atoms": "Ti6–O13", "group": "OH₂", "length_ang": 2.108, "bond_order": 0.36, "charge": -0.7, "hydrogen_bonds_accepted": 0, "angle_from_the_leaving_atom": 85}]}], "ways_into_side_wells": [{"from": "the reactants' complex", "to": "intermediate 3", "point": "saddle 4", "what": "Between the two ends of its descents, Ti6–F10 forms.", "unstable_mode_per_cm": "74i", "that_mode_mostly_changes": ["Ti6–F10"], "free_energy_at_25_C_kJ_per_mol": {"ωB97M-V": 9.6, "PBE0-D3(BJ)": 20.7, "r²SCAN-D4": 12.5, "LC-ωPBE-D3(BJ)": 20.6, "ωB97M-V in C-PCM": 8.7}, "energy_without_thermal_terms_by_ωB97M-V_kJ_per_mol": -67.3, "centre": "Ti6", "centre's_charge": 1.65, "centre's_neighbours": [{"atoms": "Ti6–O5", "group": "O(Si), which leaves", "length_ang": 1.822, "bond_order": 0.89, "charge": -0.89, "hydrogen_bonds_accepted": 0}, {"atoms": "Ti6–F7", "group": "F", "length_ang": 1.811, "bond_order": 0.79, "charge": -0.5, "hydrogen_bonds_accepted": 0, "angle_from_the_leaving_atom": 95}, {"atoms": "Ti6–F8", "group": "F", "length_ang": 1.815, "bond_order": 0.76, "charge": -0.52, "hydrogen_bonds_accepted": 0, "angle_from_the_leaving_atom": 140}, {"atoms": "Ti6–F9", "group": "F", "length_ang": 1.782, "bond_order": 0.86, "charge": -0.47, "hydrogen_bonds_accepted": 0, "angle_from_the_leaving_atom": 108}, {"atoms": "Ti6–F10", "group": "FH", "length_ang": 2.895, "bond_order": 0.05, "charge": -0.52, "hydrogen_bonds_accepted": 1, "angle_from_the_leaving_atom": 72}, {"atoms": "Ti6–O13", "group": "OH₂", "length_ang": 2.103, "bond_order": 0.35, "charge": -0.7, "hydrogen_bonds_accepted": 0, "angle_from_the_leaving_atom": 85}]}], "net_reaction": {"about": "That bond's reaction with the neutral reagent, between separate molecules in the continuum with no explicit water, each at 1 mol/L but for water, which is pure. Against eight measured equilibria, ωB97M-V's net reactions are 28 kJ/mol (109%) too favourable for the four in which HF replaces a borate's OH, and 6 (47%) off on average for the rest. Against the NBS tables (Wagman et al., J. Phys. Chem. Ref. Data 11, Suppl. 2, 1982), ωB97M-V in SMD hydrates a lone HF 14 kJ/mol (43%) too weakly, and a water 4 kJ/mol (16%) too strongly, which by itself makes the side with HF too high.", "smiles": "F + O[Si](O)(O)[O][Ti]([F])([F])[F] >> O[Si](O)(O)O + [F][Ti]([F])([F])[F]", "free_energy_at_25_C_kJ_per_mol": {"ωB97M-V": -27.1, "PBE0-D3(BJ)": -24.3, "r²SCAN-D4": -30.7, "LC-ωPBE-D3(BJ)": -28.6, "CCSD(T)": -21.6, "ωB97M-V in C-PCM": -19.6}, "energy_without_thermal_terms_by_ωB97M-V_kJ_per_mol": -17.3}, "starts_in_the_search": 10486, "series": ["MF₃–OSi(OH)₃, in which what changes is the element M", "TiF₃–OSi(OH)₃ with each etchant"], "structures_ang": {"the separate cluster": ["O -1.096 0.666 -1.895", "Si -1.030 0.246 -0.325", "O -1.515 1.604 0.430", "O -1.903 -1.079 0.053", "O 0.498 -0.165 0.115", "Ti 2.173 -0.398 0.604", "F 3.035 -1.294 -0.663", "F 2.939 1.186 0.841", "F 2.221 -1.313 2.125", "H -0.870 0.013 -2.575", "H -1.592 1.612 1.396", "H -2.860 -1.077 -0.107"], "the reactants' complex": ["O -0.975 -2.502 -0.587", "Si -1.052 -1.718 0.863", "O -2.316 -0.675 0.737", "O -1.246 -2.875 1.982", "O 0.237 -0.788 1.132", "Ti 1.573 0.432 1.222", "F 0.506 1.970 1.062", "F 3.015 -0.643 0.954", "F 1.701 0.513 3.021", "F -1.538 -1.526 -2.809", "O 3.132 1.992 1.121", "O -0.646 1.022 -2.343", "O 1.642 0.604 -0.920", "O -1.757 1.722 -0.165", "H -0.445 -3.311 -0.677", "H -3.219 -1.006 0.598", "H -1.123 -2.676 2.923", "H -1.325 -1.934 -1.941", "H -1.391 1.500 -1.104", "H 4.009 1.769 1.477", "H 2.907 2.866 1.482", "H -0.998 0.160 -2.657", "H -0.638 1.621 -3.108", "H 0.824 0.771 -1.456", "H 2.149 -0.078 -1.389", "H -0.943 1.950 0.371", "H -2.083 0.842 0.208"], "saddle 1": ["O -3.278 -1.069 -0.701", "Si -1.671 -0.882 -0.842", "O -1.290 -1.160 -2.414", "O -0.853 -1.881 0.188", "O -1.120 0.597 -0.518", "Ti -0.309 2.093 0.114", "F -1.595 3.241 0.575", "F 1.279 2.526 0.863", "F 0.048 2.886 -1.468", "F 1.782 0.558 -1.032", "O 1.655 -0.027 3.003", "O 1.051 -0.065 -3.178", "O -0.553 1.249 2.081", "O 1.638 -1.254 0.721", "H -3.697 -1.065 0.174", "H -1.604 -1.956 -2.872", "H -1.083 -2.823 0.241", "H 1.448 0.275 -2.076", "H 1.784 -0.535 0.019", "H 2.431 0.539 3.155", "H 1.580 -0.592 3.790", "H 0.914 0.722 -3.733", "H 0.155 -0.477 -3.041", "H 0.232 0.801 2.488", "H -1.319 0.676 2.243", "H 0.689 -1.571 0.585", "H 1.686 -0.806 1.634"], "intermediate 1": ["O 1.969 -0.470 -1.541", "Si 0.505 -0.028 -2.164", "O 0.626 0.449 -3.709", "O -0.571 -1.275 -2.129", "O -0.068 1.064 -1.130", "Ti -0.757 2.041 0.243", "F -2.196 2.719 -0.662", "F -1.892 0.672 0.959", "F 0.199 3.585 0.049", "F 0.561 1.423 1.512", "O 1.977 -0.608 1.081", "O -1.588 3.121 2.013", "O -1.619 -1.744 0.235", "O 0.414 -2.641 1.613", "H 2.568 -1.047 -2.041", "H 1.301 1.093 -3.974", "H -0.495 -2.020 -2.747", "H -1.264 -1.644 -0.707", "H 1.416 -1.418 1.320", "H 0.234 -2.767 2.561", "H 1.430 0.217 1.315", "H -0.994 3.758 2.444", "H -1.935 2.559 2.726", "H -0.866 -2.136 0.792", "H -1.782 -0.803 0.573", "H 2.074 -0.603 0.075", "H 0.754 -3.495 1.294"], "saddle 2": ["O 2.412 -2.020 0.760", "Si 1.964 -0.460 0.648", "O 1.102 -0.131 2.017", "O 3.301 0.457 0.500", "O 0.902 -0.189 -0.570", "Ti 0.601 1.418 -1.830", "F 0.124 2.915 -2.730", "F -0.745 0.409 -2.549", "F 1.958 0.958 -2.894", "F 1.517 2.367 -0.546", "O -1.399 0.439 1.740", "O -1.195 2.007 -0.379", "O -0.697 -1.934 -1.066", "O -2.465 -1.798 0.946", "H 3.036 -2.391 0.117", "H 1.485 -0.264 2.898", "H 3.158 1.383 0.238", "H 0.093 -1.088 -0.806", "H -0.430 0.207 1.939", "H -3.400 -1.743 0.687", "H -1.376 1.042 0.932", "H -2.045 2.014 -0.854", "H -1.089 2.913 -0.037", "H -1.391 -1.945 -0.346", "H -1.146 -1.622 -1.873", "H -1.861 -0.424 1.465", "H -2.413 -2.520 1.595"], "intermediate 2": ["O -2.125 2.346 -0.216", "Si -1.898 0.823 -0.714", "O -2.903 0.452 -1.935", "O -2.168 -0.317 0.443", "O -0.299 0.641 -1.096", "Ti 1.624 1.682 -0.383", "F 1.866 2.077 -2.119", "F 3.095 2.483 0.239", "F 0.455 3.069 -0.028", "F 2.284 -0.011 -0.464", "O 0.508 -1.831 -1.734", "O -0.482 -2.322 0.630", "O 1.005 1.066 1.528", "O 1.242 -1.479 2.365", "H -1.322 2.860 0.004", "H -3.037 1.082 -2.660", "H -3.073 -0.513 0.736", "H 0.345 1.539 2.059", "H -0.025 -0.252 -1.450", "H 0.201 -2.332 -2.508", "H -0.043 -2.268 -0.282", "H 0.214 -2.056 1.326", "H -1.181 -1.593 0.628", "H 1.478 -1.807 -1.786", "H 1.090 0.138 1.874", "H 2.144 -1.825 2.253", "H 1.005 -1.653 3.291"], "saddle 3": ["O -1.641 1.654 0.626", "Si -2.024 0.652 -0.618", "O -3.293 1.333 -1.372", "O -2.377 -0.876 -0.097", "O -0.683 0.548 -1.514", "Ti 2.124 1.758 -0.471", "F 2.265 1.596 -2.250", "F 3.585 2.563 0.119", "F 0.999 3.173 -0.619", "F 2.654 0.002 -0.246", "O 0.929 -1.666 -1.541", "O -0.358 -2.435 0.532", "O 0.950 1.332 1.122", "O 0.944 -1.068 2.328", "H -2.315 1.956 1.255", "H -3.731 0.872 -2.104", "H -3.241 -1.070 0.300", "H -0.013 1.583 1.077", "H -0.172 -0.289 -1.622", "H 1.173 -2.231 -2.292", "H 0.200 -2.266 -0.311", "H 0.135 -1.961 1.285", "H -1.206 -1.912 0.373", "H 1.749 -1.236 -1.221", "H 1.002 0.438 1.563", "H 1.831 -1.428 2.500", "H 0.512 -1.021 3.198"], "the products' complex": ["O -2.239 -1.312 -0.006", "Si -2.335 0.216 -0.606", "O -1.562 1.217 0.427", "O -3.913 0.512 -0.825", "O -1.421 0.403 -1.951", "Ti 2.542 0.670 -0.636", "F 3.652 0.403 -2.033", "F 3.570 -0.057 0.648", "F 3.035 2.404 -0.410", "F 1.610 -0.925 -1.042", "O 1.021 1.512 -1.832", "O 0.133 -2.269 0.558", "O 1.134 0.945 0.934", "O 0.898 -1.120 2.737", "H -2.915 -1.974 -0.226", "H -1.962 1.422 1.288", "H -4.211 1.321 -1.270", "H 0.189 1.109 0.702", "H -1.589 -0.131 -2.744", "H 0.883 2.472 -1.787", "H 0.719 -1.797 -0.110", "H 0.399 -1.895 1.471", "H -0.813 -1.968 0.370", "H 0.125 1.088 -1.911", "H 1.120 0.266 1.652", "H 1.689 -1.497 3.156", "H 0.242 -1.019 3.447"], "intermediate 3": ["O -1.599 -0.029 2.342", "Si -0.827 -1.286 1.620", "O -0.919 -2.560 2.628", "O -1.655 -1.541 0.208", "O 0.678 -0.906 1.202", "Ti 2.310 -0.377 0.521", "F 3.116 -1.994 0.581", "F 3.557 0.355 -0.619", "F 3.011 0.293 2.029", "F 1.511 -1.172 -1.420", "O 0.344 0.305 -2.929", "O -1.258 2.048 0.489", "O 1.315 1.403 -0.014", "O -1.872 0.477 -1.454", "H -1.369 0.214 3.253", "H -0.377 -3.347 2.462", "H -2.502 -2.016 0.250", "H 1.037 -0.541 -2.073", "H -1.707 1.228 -0.780", "H 0.810 1.153 -3.039", "H 0.243 -0.070 -3.822", "H -1.522 1.535 1.287", "H -1.554 2.963 0.619", "H 1.743 2.077 -0.564", "H 0.391 1.698 0.196", "H -1.085 0.460 -2.076", "H -1.820 -0.369 -0.897"], "saddle 4": ["O -1.276 -1.594 3.059", "Si -0.807 -1.484 1.505", "O -0.301 -2.954 1.008", "O -2.132 -0.951 0.674", "O 0.326 -0.357 1.225", "Ti 2.077 0.092 0.997", "F 2.739 -1.390 1.799", "F 3.363 0.055 -0.284", "F 2.515 1.262 2.268", "F 1.377 -1.892 -0.993", "O 0.233 -0.356 -2.572", "O -1.064 2.783 -0.079", "O 1.347 1.613 -0.259", "O -1.878 0.652 -1.325", "H -0.704 -2.041 3.702", "H 0.269 -2.949 0.218", "H -2.968 -1.442 0.723", "H 0.921 -1.303 -1.644", "H -1.607 1.530 -0.891", "H 0.852 0.359 -2.804", "H 0.003 -0.788 -3.413", "H -1.468 2.889 0.799", "H -1.151 3.645 -0.519", "H 1.964 2.227 -0.687", "H 0.488 2.090 -0.114", "H -1.083 0.303 -1.837", "H -2.036 0.001 -0.558"]}, "run_times": ["search by a learned potential (OrbMol-v2) plus a model of solvation (27 atoms): 619 s on 32 vCPUs (AMD EPYC).", "convergence of saddles, with the descents to their ends, by B3LYP-D4 in C-PCM water, in PySCF, 10 runs (27 atoms): 426 to 2,013 s each on 16 vCPUs (AMD EPYC, Intel Xeon).", "relaxation of the lowest candidates by B3LYP-D4 in C-PCM water, in PySCF, 11 runs (27 atoms): 101 to 1,277 s each on 16 vCPUs (AMD EPYC, Intel Xeon).", "search by a learned potential (OrbMol-v2) plus a model of solvation, 5 runs (12 to 27 atoms): 88 to 1,688 s each on 16 vCPUs (AMD EPYC, Intel Xeon).", "vibrations by B3LYP-D4 in C-PCM water, in PySCF, 11 runs (27 atoms): 501 to 909 s each on 32 vCPUs (AMD EPYC, Intel Xeon).", "def2-TZVPD single points in PySCF, in four functionals in SMD water, and in ωB97M-V also in C-PCM and a vacuum, 17 runs (27 atoms): 692 to 1,103 s each on 8 vCPUs (AMD EPYC, Intel Xeon).", "relaxation of the lowest candidates by B3LYP-D4 in C-PCM water, in PySCF (12 atoms): 824 s on 8 vCPUs (AMD EPYC).", "vibrations by B3LYP-D4 in C-PCM water, in PySCF (12 atoms): 211 s on 16 vCPUs (Intel Xeon).", "relaxation of the lowest candidates by B3LYP-D4 in C-PCM water, in PySCF, 8 runs (2 to 15 atoms): 12 to 165 s each on 4 vCPUs (AMD EPYC, Intel Xeon).", "vibrations by B3LYP-D4 in C-PCM water, in PySCF, 4 runs (2 to 15 atoms): 7 to 311 s each on 4 vCPUs (AMD EPYC).", "search by a learned potential (OrbMol-v2) plus a model of solvation, 3 runs (2 to 9 atoms): 11 to 208 s each on 4 vCPUs (AMD EPYC).", "def2-TZVPD single points in PySCF, in four functionals in SMD water, and in ωB97M-V also in C-PCM and a vacuum, 5 runs (2 to 15 atoms): 11 to 465 s each on 4 vCPUs (AMD EPYC, Intel Xeon)."]}